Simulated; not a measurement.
{"material": "amorphous As₃₉S₄₀Se₂₁", "nominal_atomic_percent": {"As": 39.0, "S": 40.0, "Se": 21.0}, "how_its_cells_were_made": "A learned potential (a NEP) cooled 6 melts of about 100 atoms (starting temperature 1200 K) at 0.7 K/ps, under 0.3 GPa, and another, PET-MAD, annealed them. VASP, in r²SCAN+rVV10 without spin, then relaxed each glass's atoms and volume at 0 K. The melts were cooled under a load, which was chosen to bring six trial glasses near their measured densities. So fast a quench leaves more disorder than a real glass has, and the composition may really crystallise or unmix.", "cell": "Number 6 of 6. One cell's values scatter about the glass's.", "atoms_in_the_cell": {"As": 40, "S": 41, "Se": 21}, "structure": {"method": "A learned potential's quench, last relaxed in r²SCAN+rVV10 by our DFT code.", "cubic_cell_side_angstrom": 14.109, "positions_angstrom": {"As": [[8.84, 13.86, 8.65], [6.05, 12.52, 13.86], [4.41, 8.75, 7.6], [3.9, 0.74, 0.47], [9.17, 10.33, 3.77], [9.76, 4.54, 5.09], [11.03, 1.09, 11.18], [5.94, 7.98, 1.09], [3.13, 13.98, 3.92], [11.4, 7.56, 4.68], [13.28, 4.45, 8.06], [6.0, 0.95, 2.86], [7.04, 11.29, 8.39], [1.26, 7.68, 1.03], [5.18, 7.15, 4.3], [3.12, 10.63, 9.68], [12.08, 11.5, 5.08], [3.75, 5.67, 12.98], [1.07, 7.49, 9.52], [2.06, 4.27, 1.95], [12.61, 3.93, 1.95], [5.75, 2.65, 10.89], [3.7, 13.97, 11.16], [9.22, 2.78, 2.29], [8.28, 3.18, 7.66], [13.39, 6.98, 12.32], [2.31, 4.5, 8.36], [10.46, 3.63, 13.23], [11.48, 12.92, 1.28], [13.6, 13.09, 12.99], [9.98, 7.55, 11.97], [0.96, 13.22, 6.22], [7.14, 5.86, 11.13], [0.61, 11.43, 1.63], [6.44, 3.89, 4.87], [7.28, 8.12, 5.31], [6.65, 9.36, 11.87], [12.5, 9.04, 7.42], [11.96, 1.23, 7.74], [7.89, 5.29, 1.01]], "S": [[6.62, 8.26, 7.44], [4.99, 2.92, 3.42], [7.73, 12.87, 1.29], [0.42, 2.8, 2.41], [12.59, 3.25, 13.86], [9.9, 12.24, 4.75], [9.28, 11.66, 8.67], [3.92, 1.78, 9.87], [4.06, 12.59, 0.87], [5.3, 13.72, 4.55], [5.26, 9.57, 13.65], [7.04, 10.25, 4.52], [11.2, 2.6, 9.49], [7.6, 7.27, 13.86], [1.57, 9.49, 2.35], [11.4, 12.41, 13.18], [0.62, 3.93, 9.77], [13.47, 14.02, 0.96], [11.83, 5.44, 5.44], [4.21, 11.07, 7.73], [9.96, 2.56, 6.17], [2.19, 0.94, 5.71], [10.17, 5.31, 0.64], [13.45, 2.59, 6.75], [0.87, 5.45, 6.89], [10.43, 8.59, 6.48], [8.51, 5.32, 6.88], [13.49, 0.22, 9.11], [11.98, 13.38, 10.09], [12.49, 11.28, 7.36], [4.91, 5.38, 5.68], [3.06, 6.41, 9.37], [6.59, 13.51, 8.38], [0.66, 11.18, 13.49], [6.34, 2.49, 6.65], [5.81, 7.71, 10.66], [4.36, 6.31, 0.97], [5.89, 0.67, 13.46], [11.34, 2.31, 3.02], [1.39, 9.53, 8.57], [7.84, 6.32, 2.91]], "Se": [[1.31, 8.17, 11.82], [2.24, 0.84, 12.8], [2.27, 11.87, 4.68], [9.0, 9.74, 11.77], [6.17, 11.41, 10.77], [8.76, 0.31, 11.0], [1.16, 6.27, 2.99], [9.17, 6.46, 9.97], [3.61, 8.58, 5.36], [8.84, 10.95, 1.41], [13.02, 13.72, 4.91], [12.41, 10.81, 2.08], [5.18, 3.68, 13.04], [1.63, 4.72, 13.68], [5.99, 4.61, 9.4], [11.94, 8.57, 11.1], [13.57, 8.42, 5.3], [2.02, 12.8, 9.85], [9.25, 1.76, 0.11], [13.02, 7.79, 0.43], [8.23, 1.13, 3.75]]}}, "density": {"method": "The volume that VASP's r²SCAN+rVV10 gave after the learned potential's quench.", "known_error": "It was about 4% under the measured density in 32 chalcogenide glasses and films.", "g_per_cm3": 3.53}, "thermal_conductivity": {"method": "Calculated by the harmonic theory of Allen and Feldman, in r²SCAN+rVV10 without spin, by our plane-wave PAW DFT code. That relaxed the cell's atoms again at its volume, to 0.003 eV/Å, and found its force constants by perturbation theory, at 300 eV and Γ. They were interpolated to 4×4×4 wavevectors, with the long-ranged forces of the Born charges. A mode's diffusivity sums its couplings to the others by the heat flux, and we gave that sum's delta function a Gaussian's standard deviation of 0.5 meV, which is four spacings of the lower half of the modes. The modes have Bose–Einstein statistics, and the structure is frozen at every temperature. Anharmonicity, the long free paths of sound waves, any electrons' heat and a film's interfaces are left out.", "known_error": "It usually reads low, and it failed its check on changes. For about 35 chalcogenide glasses and films at room temperature, it gave a median of about 0.75 of the measured value, and 0.6 to 1.15 for eight in ten. Most bulk selenides read about 0.7, as did Ge₂Sb₂Te₅, the best-measured film, while one laboratory's films and two Te-rich glasses mostly read high. It followed the changes among bulk Ge–Ga–Se glasses, but among like tellurides it did worse than assuming none. Other temperatures are unchecked, and many such glasses soften or crystallise below 600 K.", "cautions": ["Some of these results are doubtful; see the notes after them."], "at_300_k_w_per_m_k": 0.158, "along_x_y_and_z_at_300_k_w_per_m_k": [0.17, 0.178, 0.127], "by_temperature_w_per_m_k": {"100 K": 0.136, "150 K": 0.148, "200 K": 0.153, "250 K": 0.157, "300 K": 0.158, "400 K": 0.16, "500 K": 0.161, "600 K": 0.162}, "notes_on_the_results": {"cautions": ["In this cell, some interpolated modes away from Γ are imaginary, and are left out.", "It had an imaginary mode of 15.6 cm⁻¹ at Γ, and was pushed along that and relaxed again."]}}, "dielectric_response": {"method": "Perturbation theory in r²SCAN+rVV10 by our DFT code, on one shifted k-point, with the ions' part from the harmonic modes at Γ. One soft mode can dominate that part in a cell.", "known_error": "These weren't checked against measurements, and defect levels in a quenched cell's gap can inflate them. In 99 chalcogenide cells the electronic constant was a median 6% above that of a method in VASP, and the static one 9%.", "electronic_dielectric_constant": 6.89, "static_dielectric_constant": 10.2, "mean_born_charges_e": {"As": 1.94, "S": -1.38, "Se": -1.01}}, "run_times": ["r²SCAN+rVV10 relaxation, perturbation theory with a field and Allen–Feldman sums in our DFT code (102 atoms): 2,005 s on 16 vCPUs (AMD EPYC)."]}